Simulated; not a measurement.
{"formula": "La2Au4GeSi3", "space_group": "P-4m2", "property": "optical response and colour of a metal", "method": {"name": "r²SCAN", "program": "dft", "known_error": "In our tests on 21 metals, its reflectance near 633 nm missed the measured one by 4 percentage points in the median, but by 19 to 28 in copper, TiN and AuAl₂, and in an earlier test by 38 in VN."}, "notes": ["The spectrum is that of independent particles, without local fields or spin–orbit coupling. The free electrons' damping isn't calculated, but taken as 0.1 eV. The transitions between bands are smeared by 0.1 eV, and their lifetimes, which would smooth peaks and dips, are left out.", "A reflectance is a flat surface's at normal incidence, and the colour is that of its mirror reflection in daylight. They and ε are means over polarisations. The film is free-standing and has that mean ε, and the sunlight is AM1.5G. The sphere is far smaller than the wavelength, and a value for a range is a mean over photon energy. The dip is the lowest clear local minimum from 390 to 750 nm, and its place is only rough.", "r²SCAN puts the filled d bands of Au too high, so any transitions from them begin too low, in a true metal by some tenths of an eV. r²SCAN misplaces the f levels of La, so the transitions from or to them are unreliable.", "The lowest plasmon is taken as the first energy at which ε₁ rises through zero with an ε₂ under 2, or under 5 if that zero is sharp. The strongest peak of energy loss can lie far higher. Over 8 eV ε₁ often grazes zero, so the plasmon can be many eV wide, and another zero could have counted. Its energy hasn't been tested against measurement."], "values": {"unscreened_plasma_energy_of_free_electrons_eV": 4.39, "least_unscreened_plasma_energy_over_polarisations_eV": 3.2, "polarisation_of_plasmon_and_onset": "across c", "lowest_plasmon_eV": 13.25, "interband_onset_eV": null, "reflectance_percent": {"450 nm": 54, "550 nm": 54, "633 nm": 50, "650 nm": 49}, "permittivity_at_633_nm": {"ε1": 5.7, "ε2": 20}, "dip_in_reflectance": {"wavelength_nm": 740, "reflectance_percent": 46}, "interband_ε2": {"0.5 eV": 53, "0.75 eV": 42, "1 eV": 30, "1.25 eV": 19, "1.5 eV": 15, "2 eV": 21, "3 eV": 14, "5 eV": 7.1}, "colour_CIELAB": {"L*": 78, "a*": -2, "b*": 0, "C*": 2}, "sunlight_absorbed_by_an_opaque_piece_percent": 42, "daylight_through_a_10_nm_film_percent": 21, "width_of_hyperbolic_range_eV": 0.0, "absorption_of_a_small_sphere_in_water_um2_per_um3": {"400 to 700 nm": 14, "700 to 1350 nm": 7.0}, "mean_interband_ε2_from_800_to_2500_nm": 31}, "structure": {"cell": {"a": 4.44, "c": 10.182}, "sites": [["La", "2g", 0, 0.5, 0.2496], ["Au", "1a", 0, 0, 0], ["Au", "1b", 0.5, 0.5, 0], ["Au", "2g", 0, 0.5, 0.6291], ["Ge", "1c", 0.5, 0.5, 0.5], ["Si", "1d", 0, 0, 0.5], ["Si", "2g", 0, 0.5, 0.8706]], "relaxed_in": "r²SCAN", "starting_structure": "a calculated one from the Alexandria database"}, "ground_state": {"method": "r²SCAN", "program": "dft", "energy_above_hull_meV_per_atom": 20, "magnetic_order": "none"}, "notes_on_the_results": {"notes": ["The free electrons' plasma energy is 4.39 eV (4.9 across c and 3.2 along c). The plasmon is given for light polarised across c, where the crystal conducts best. That polarisation's ε₁ first rises through zero at 1.58 eV, but with an ε₂ of 16 that is too damped to count as a plasmon. The lowest zero that is sharp, or has little loss, is the plasmon at 13.25 eV.", "Up to 8 eV, the mean ε₂ of the transitions between bands has a local peak of 22 at 2.1 eV. For light polarised across c, the ε₂ of the transitions between bands is already over 1 at 0.3 eV, the lowest energy that is looked at, so no onset is given. A clear window, in which it stays under 1 just above the plasmon, is looked for only where the plasmon lies under 5 eV.", "At 633 nm, depending on the polarisation, it reflects 52% across c and 46% along c, a contrast of 6 points.", "Between 0.5 and 5 eV, a small sphere of it in water absorbs with its most prominent peak at 1.56 eV, where its cross-section for each volume is 10 μm² per μm³ and ε is 1.7 + 13i for the polarisation that absorbs most. By 5 eV that cross-section has risen further, to 67. The sphere's plasmon needs ε₁ near −3.5 and a small ε₂.", "From 2.20 eV to 3.62 eV, ε₁ is negative for one polarisation and positive for another, and that is the widest of several such stretches. But to count as hyperbolic it has to be larger in size than ε₂ in both, and no such range is 0.05 eV wide. Within that stretch it comes nearest at 2.45 eV, where ε is −3.3 + 20i across c and 2.7 + 17i along c."]}, "run_times": {"this_property": ["r²SCAN single point with independent-particle optics (10 atoms, 294 k-points, 147-point k-mesh for the optics, 145 bands, k·p interpolation between the k-points): 93 s on 4 vCPUs (AMD EPYC)."]}}